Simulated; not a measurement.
{"series": "Hyperfine couplings: single H atoms in oxygen vacancies in amorphous In–Ga–Zn oxide (In:Ga:Zn = 5:1:6)", "what_changes": "the site", "about": "These values are gathered from the members' own records, and the series may have further members that aren't given here. A pair of members is compared in the methods that have both. The methods disagree on it if two put it in opposite orders, each by more than any stated margin, and it's otherwise too close to tell if one is within that margin. Signs are counted likewise. A percentage is null where the mean size is within the margin. Agreement between methods doesn't show that they're right.", "quantities": [{"quantity": "the standard deviation of the whole ESR pattern at charge 0 (with one electron trapped on metals), in mT", "methods_and_checks": ["Plane-wave PAW DFT in VASP 6.6.1, with the potentials In_d, Ga_d_GW, Zn, O and H, at 450 eV, in a periodic amorphous cell of about 72 metal atoms, made self-consistent at the one k-point (¼, ¼, ¼). Each run begins with a rough one in PBEsol, which in a charged cell gives a BRMIX warning, as it starts from neutral atoms. Every run is a single point at a structure that r²SCAN relaxed in our DFT code, in a cell that a learned potential had quenched. A defect's structure is a minimum from a search about one site. It needn't be the lowest there, nor its charge the stable one. The cell has one defect for about 100 O, and a uniform background cancels any charge. Its O are matched to the perfect film's by the least movement, which also names any vacant site, and a distance from the defect is from the nearest of that site and its H. r²SCAN and LAK are meta-GGAs, and HSE06 is a screened hybrid. A hyperfine coupling, as ESR or ENDOR sees it, is between the cell's one unpaired electron and a nucleus, with the atoms at rest, scalar relativity and no spin–orbit coupling. It has an isotropic (Fermi contact) part and a dipolar one, and its principal values include both. The core's polarisation is included for O, and left out for the metals. The nuclear g-factors are 5.586 for ¹H, −0.758 for ¹⁷O, 1.231 for ¹¹⁵In, 1.344 for ⁶⁹Ga and 0.350 for ⁶⁷Zn, from PySCF's table. An atom's spin is that within its own sphere, so the atoms' spins add up to less than one, and H's small sphere holds only about 37% of a neutral H atom's. The spread is the share of the atoms over which the spin lies, by the participation ratio of their spins' sizes. The pattern's standard deviation is that in field of all the ESR lines together, resolved splittings included, from the couplings of all the cell's In, Ga and H, taken as those isotopes, over all directions, at a g of 2 and in a much greater field. It isn't one line's width, and where one nucleus gives most of it, ESR may see separate lines. In, Ga and Zn count as bonded to O within 2.65, 2.35 and 2.5 Å, and to H within 2.45, 2.2 and 2.25, and H to O within 1.3. Such a form is almost never the stable one, and many sites have none. Of about 2,100, 99% lay over the mean of the two neighbouring charges in HSE06, and a neutral H atom by 1.7 to 3.2 eV. In eight small radicals in r²SCAN, each element's largest principal values were on average within 3% of those of PySCF with all electrons. In another, whose spin lies in a p orbital of O, r²SCAN's isotropic part there was 50% too large, and HSE06's 4%. At a Zn with spin in its d shell, the core's term that is left out can exceed the isotropic coupling. In six defects' cells in r²SCAN, four k-points moved the largest isotropic coupling by at most 3%, though in three the gap closed, so a larger cell, which wasn't tried, might not hold the electron so. LAK's and HSE06's values are at r²SCAN's structure, and would differ at their own. No second code has repeated a film. Against the largest principal values at ten nuclei, of interstitial Zn in ZnSe, H in CaF₂, muonium in MgO and the radicals ZnH, GaO and InO, HSE06's median miss was 5%, with eight within 30%, which passes our bars of 15% and three quarters. r²SCAN's was 5%, and LAK's 6%. But the only Ga and In among them, in GaO and InO, were 46 and 68% too small in HSE06, 30 and 44% in r²SCAN, and 10 and 12% in LAK. We found no measured coupling of a vacancy, or in a film."], "members": [{"member": "cell 1, site 137", "note": "Its form is shallow in r²SCAN, and may ionise in a larger cell."}, {"member": "cell 1, site 138", "note": "Its form is shallow in r²SCAN, and may ionise in a larger cell. Its form is a separate and much higher structure.", "r²SCAN": 524.0, "LAK": 559.8, "HSE06": 547.6}, {"member": "cell 1, site 149", "note": "Its form is shallow in r²SCAN, and may ionise in a larger cell.", "r²SCAN": 285.9, "LAK": 280.6, "HSE06": 305.6}, {"member": "cell 2, site 109", "note": "Its form is shallow in r²SCAN, and may ionise in a larger cell. Its form lies over another that a wider search found at its site.", "r²SCAN": 176.8, "LAK": 173.1, "HSE06": 195.7}, {"member": "cell 2, site 133", "note": "Its form is shallow in r²SCAN, and may ionise in a larger cell.", "r²SCAN": 254.0, "LAK": 253.4, "HSE06": 273.5}, {"member": "cell 2, site 145", "note": "Its form is shallow in r²SCAN, and may ionise in a larger cell. Its form lies over another that a wider search found at its site.", "r²SCAN": 290.2, "LAK": 293.6, "HSE06": 311.4}, {"member": "cell 3, site 73", "note": "Its form is shallow in r²SCAN, and may ionise in a larger cell.", "r²SCAN": 70.5, "LAK": 73.8, "HSE06": 74.0}, {"member": "cell 3, site 79", "r²SCAN": 212.5, "LAK": 229.0, "HSE06": 239.9}, {"member": "cell 5, site 123", "note": "Its form is shallow in r²SCAN, and may ionise in a larger cell. Its form lies over another that a wider search found at its site.", "r²SCAN": 52.9, "LAK": 53.5, "HSE06": 55.2}, {"member": "cell 5, site 148"}, {"member": "cell 5, site 76", "note": "Its form is shallow in r²SCAN, and may ionise in a larger cell. Its form is a separate and much higher structure."}, {"member": "cell 6, site 120", "note": "Its form is shallow in r²SCAN, and may ionise in a larger cell.", "r²SCAN": 738.2, "LAK": 794.4, "HSE06": 771.9}, {"member": "cell 7, site 100", "note": "Its form is shallow in r²SCAN, and may ionise in a larger cell. Its form lies over another that a wider search found at its site. Its form relaxes to another structure in HSE06.", "r²SCAN": 293.4, "LAK": 322.5, "HSE06": 351.9}, {"member": "cell 7, site 101", "note": "Its form is shallow in r²SCAN, and may ionise in a larger cell.", "r²SCAN": 444.2, "LAK": 466.0, "HSE06": 469.9}]}, {"quantity": "¹H's isotropic coupling at an H that isn't a hydroxyl's at charge 0 (with one electron trapped on metals), in MHz", "methods_and_checks": ["Plane-wave PAW DFT in VASP 6.6.1, with the potentials In_d, Ga_d_GW, Zn, O and H, at 450 eV, in a periodic amorphous cell of about 72 metal atoms, made self-consistent at the one k-point (¼, ¼, ¼). Each run begins with a rough one in PBEsol, which in a charged cell gives a BRMIX warning, as it starts from neutral atoms. Every run is a single point at a structure that r²SCAN relaxed in our DFT code, in a cell that a learned potential had quenched. A defect's structure is a minimum from a search about one site. It needn't be the lowest there, nor its charge the stable one. The cell has one defect for about 100 O, and a uniform background cancels any charge. Its O are matched to the perfect film's by the least movement, which also names any vacant site, and a distance from the defect is from the nearest of that site and its H. r²SCAN and LAK are meta-GGAs, and HSE06 is a screened hybrid. A hyperfine coupling, as ESR or ENDOR sees it, is between the cell's one unpaired electron and a nucleus, with the atoms at rest, scalar relativity and no spin–orbit coupling. It has an isotropic (Fermi contact) part and a dipolar one, and its principal values include both. The core's polarisation is included for O, and left out for the metals. The nuclear g-factors are 5.586 for ¹H, −0.758 for ¹⁷O, 1.231 for ¹¹⁵In, 1.344 for ⁶⁹Ga and 0.350 for ⁶⁷Zn, from PySCF's table. An atom's spin is that within its own sphere, so the atoms' spins add up to less than one, and H's small sphere holds only about 37% of a neutral H atom's. The spread is the share of the atoms over which the spin lies, by the participation ratio of their spins' sizes. The pattern's standard deviation is that in field of all the ESR lines together, resolved splittings included, from the couplings of all the cell's In, Ga and H, taken as those isotopes, over all directions, at a g of 2 and in a much greater field. It isn't one line's width, and where one nucleus gives most of it, ESR may see separate lines. In, Ga and Zn count as bonded to O within 2.65, 2.35 and 2.5 Å, and to H within 2.45, 2.2 and 2.25, and H to O within 1.3. Such a form is almost never the stable one, and many sites have none. Of about 2,100, 99% lay over the mean of the two neighbouring charges in HSE06, and a neutral H atom by 1.7 to 3.2 eV. In eight small radicals in r²SCAN, each element's largest principal values were on average within 3% of those of PySCF with all electrons. In another, whose spin lies in a p orbital of O, r²SCAN's isotropic part there was 50% too large, and HSE06's 4%. At a Zn with spin in its d shell, the core's term that is left out can exceed the isotropic coupling. In six defects' cells in r²SCAN, four k-points moved the largest isotropic coupling by at most 3%, though in three the gap closed, so a larger cell, which wasn't tried, might not hold the electron so. LAK's and HSE06's values are at r²SCAN's structure, and would differ at their own. No second code has repeated a film. Against the largest principal values at ten nuclei, of interstitial Zn in ZnSe, H in CaF₂, muonium in MgO and the radicals ZnH, GaO and InO, HSE06's median miss was 5%, with eight within 30%, which passes our bars of 15% and three quarters. r²SCAN's was 5%, and LAK's 6%. But the only Ga and In among them, in GaO and InO, were 46 and 68% too small in HSE06, 30 and 44% in r²SCAN, and 10 and 12% in LAK. We found no measured coupling of a vacancy, or in a film."], "members": [{"note": "Its form is shallow in r²SCAN, and may ionise in a larger cell."}, {"note": "Its form is shallow in r²SCAN, and may ionise in a larger cell. Its form is a separate and much higher structure.", "r²SCAN": 97.0, "LAK": 91.0, "HSE06": 91.0}, {"note": "Its form is shallow in r²SCAN, and may ionise in a larger cell.", "r²SCAN": 72.0, "LAK": 63.0, "HSE06": 58.0}, {"note": "Its form is shallow in r²SCAN, and may ionise in a larger cell. Its form lies over another that a wider search found at its site.", "r²SCAN": 111.0, "LAK": 103.0, "HSE06": 99.0}, {"note": "Its form is shallow in r²SCAN, and may ionise in a larger cell.", "r²SCAN": 99.0, "LAK": 91.0, "HSE06": 88.0}, {"note": "Its form is shallow in r²SCAN, and may ionise in a larger cell. Its form lies over another that a wider search found at its site.", "r²SCAN": 23.0}, {"note": "Its form is shallow in r²SCAN, and may ionise in a larger cell.", "r²SCAN": 71.0, "LAK": 67.0, "HSE06": 61.0}, {"r²SCAN": 324.0, "LAK": 297.0, "HSE06": 322.0}, {"note": "Its form is shallow in r²SCAN, and may ionise in a larger cell. Its form lies over another that a wider search found at its site.", "r²SCAN": 11.0, "LAK": 8.0, "HSE06": 6.0}, {"note": "Its form is shallow in r²SCAN, and may ionise in a larger cell. Its form is a separate and much higher structure."}, {"note": "Its form is shallow in r²SCAN, and may ionise in a larger cell.", "r²SCAN": 135.0, "LAK": 126.0, "HSE06": 126.0}, {"note": "Its form is shallow in r²SCAN, and may ionise in a larger cell. Its form lies over another that a wider search found at its site. Its form relaxes to another structure in HSE06.", "r²SCAN": 12.0, "LAK": 10.0, "HSE06": 9.0}, {"note": "Its form is shallow in r²SCAN, and may ionise in a larger cell.", "LAK": 63.0, "HSE06": 65.0}]}, {"quantity": "⁶⁷Zn's isotropic coupling at the metal with the most spin at charge 0 (with one electron trapped on metals), in MHz", "methods_and_checks": ["Plane-wave PAW DFT in VASP 6.6.1, with the potentials In_d, Ga_d_GW, Zn, O and H, at 450 eV, in a periodic amorphous cell of about 72 metal atoms, made self-consistent at the one k-point (¼, ¼, ¼). Each run begins with a rough one in PBEsol, which in a charged cell gives a BRMIX warning, as it starts from neutral atoms. Every run is a single point at a structure that r²SCAN relaxed in our DFT code, in a cell that a learned potential had quenched. A defect's structure is a minimum from a search about one site. It needn't be the lowest there, nor its charge the stable one. The cell has one defect for about 100 O, and a uniform background cancels any charge. Its O are matched to the perfect film's by the least movement, which also names any vacant site, and a distance from the defect is from the nearest of that site and its H. r²SCAN and LAK are meta-GGAs, and HSE06 is a screened hybrid. A hyperfine coupling, as ESR or ENDOR sees it, is between the cell's one unpaired electron and a nucleus, with the atoms at rest, scalar relativity and no spin–orbit coupling. It has an isotropic (Fermi contact) part and a dipolar one, and its principal values include both. The core's polarisation is included for O, and left out for the metals. The nuclear g-factors are 5.586 for ¹H, −0.758 for ¹⁷O, 1.231 for ¹¹⁵In, 1.344 for ⁶⁹Ga and 0.350 for ⁶⁷Zn, from PySCF's table. An atom's spin is that within its own sphere, so the atoms' spins add up to less than one, and H's small sphere holds only about 37% of a neutral H atom's. The spread is the share of the atoms over which the spin lies, by the participation ratio of their spins' sizes. The pattern's standard deviation is that in field of all the ESR lines together, resolved splittings included, from the couplings of all the cell's In, Ga and H, taken as those isotopes, over all directions, at a g of 2 and in a much greater field. It isn't one line's width, and where one nucleus gives most of it, ESR may see separate lines. In, Ga and Zn count as bonded to O within 2.65, 2.35 and 2.5 Å, and to H within 2.45, 2.2 and 2.25, and H to O within 1.3. Such a form is almost never the stable one, and many sites have none. Of about 2,100, 99% lay over the mean of the two neighbouring charges in HSE06, and a neutral H atom by 1.7 to 3.2 eV. In eight small radicals in r²SCAN, each element's largest principal values were on average within 3% of those of PySCF with all electrons. In another, whose spin lies in a p orbital of O, r²SCAN's isotropic part there was 50% too large, and HSE06's 4%. At a Zn with spin in its d shell, the core's term that is left out can exceed the isotropic coupling. In six defects' cells in r²SCAN, four k-points moved the largest isotropic coupling by at most 3%, though in three the gap closed, so a larger cell, which wasn't tried, might not hold the electron so. LAK's and HSE06's values are at r²SCAN's structure, and would differ at their own. No second code has repeated a film. Against the largest principal values at ten nuclei, of interstitial Zn in ZnSe, H in CaF₂, muonium in MgO and the radicals ZnH, GaO and InO, HSE06's median miss was 5%, with eight within 30%, which passes our bars of 15% and three quarters. r²SCAN's was 5%, and LAK's 6%. But the only Ga and In among them, in GaO and InO, were 46 and 68% too small in HSE06, 30 and 44% in r²SCAN, and 10 and 12% in LAK. We found no measured coupling of a vacancy, or in a film."], "members": [{"note": "Its form is shallow in r²SCAN, and may ionise in a larger cell."}, {"member": "cell 5, site 76, Zn 43 (3 O)", "note": "Its form is shallow in r²SCAN, and may ionise in a larger cell. Its form is a separate and much higher structure."}]}, {"quantity": "¹¹⁵In's isotropic coupling at the metal with the most spin at charge 0 (with one electron trapped on metals), in MHz", "methods_and_checks": ["Plane-wave PAW DFT in VASP 6.6.1, with the potentials In_d, Ga_d_GW, Zn, O and H, at 450 eV, in a periodic amorphous cell of about 72 metal atoms, made self-consistent at the one k-point (¼, ¼, ¼). Each run begins with a rough one in PBEsol, which in a charged cell gives a BRMIX warning, as it starts from neutral atoms. Every run is a single point at a structure that r²SCAN relaxed in our DFT code, in a cell that a learned potential had quenched. A defect's structure is a minimum from a search about one site. It needn't be the lowest there, nor its charge the stable one. The cell has one defect for about 100 O, and a uniform background cancels any charge. Its O are matched to the perfect film's by the least movement, which also names any vacant site, and a distance from the defect is from the nearest of that site and its H. r²SCAN and LAK are meta-GGAs, and HSE06 is a screened hybrid. A hyperfine coupling, as ESR or ENDOR sees it, is between the cell's one unpaired electron and a nucleus, with the atoms at rest, scalar relativity and no spin–orbit coupling. It has an isotropic (Fermi contact) part and a dipolar one, and its principal values include both. The core's polarisation is included for O, and left out for the metals. The nuclear g-factors are 5.586 for ¹H, −0.758 for ¹⁷O, 1.231 for ¹¹⁵In, 1.344 for ⁶⁹Ga and 0.350 for ⁶⁷Zn, from PySCF's table. An atom's spin is that within its own sphere, so the atoms' spins add up to less than one, and H's small sphere holds only about 37% of a neutral H atom's. The spread is the share of the atoms over which the spin lies, by the participation ratio of their spins' sizes. The pattern's standard deviation is that in field of all the ESR lines together, resolved splittings included, from the couplings of all the cell's In, Ga and H, taken as those isotopes, over all directions, at a g of 2 and in a much greater field. It isn't one line's width, and where one nucleus gives most of it, ESR may see separate lines. In, Ga and Zn count as bonded to O within 2.65, 2.35 and 2.5 Å, and to H within 2.45, 2.2 and 2.25, and H to O within 1.3. Such a form is almost never the stable one, and many sites have none. Of about 2,100, 99% lay over the mean of the two neighbouring charges in HSE06, and a neutral H atom by 1.7 to 3.2 eV. In eight small radicals in r²SCAN, each element's largest principal values were on average within 3% of those of PySCF with all electrons. In another, whose spin lies in a p orbital of O, r²SCAN's isotropic part there was 50% too large, and HSE06's 4%. At a Zn with spin in its d shell, the core's term that is left out can exceed the isotropic coupling. In six defects' cells in r²SCAN, four k-points moved the largest isotropic coupling by at most 3%, though in three the gap closed, so a larger cell, which wasn't tried, might not hold the electron so. LAK's and HSE06's values are at r²SCAN's structure, and would differ at their own. No second code has repeated a film. Against the largest principal values at ten nuclei, of interstitial Zn in ZnSe, H in CaF₂, muonium in MgO and the radicals ZnH, GaO and InO, HSE06's median miss was 5%, with eight within 30%, which passes our bars of 15% and three quarters. r²SCAN's was 5%, and LAK's 6%. But the only Ga and In among them, in GaO and InO, were 46 and 68% too small in HSE06, 30 and 44% in r²SCAN, and 10 and 12% in LAK. We found no measured coupling of a vacancy, or in a film."], "members": [{"member": "cell 1, site 138, In 14 (3 O and 1 H)", "note": "Its form is shallow in r²SCAN, and may ionise in a larger cell. Its form is a separate and much higher structure.", "r²SCAN": 5104.0, "LAK": 5453.0, "HSE06": 5334.0}, {"member": "cell 1, site 149, In 25 (4 O)", "note": "Its form is shallow in r²SCAN, and may ionise in a larger cell.", "r²SCAN": 2668.0, "LAK": 2630.0, "HSE06": 2856.0}, {"member": "cell 2, site 133, In 11 (4 O)", "note": "Its form is shallow in r²SCAN, and may ionise in a larger cell.", "r²SCAN": 2448.0, "LAK": 2450.0, "HSE06": 2641.0}, {"member": "cell 2, site 145, In 7 (4 O)", "note": "Its form is shallow in r²SCAN, and may ionise in a larger cell. Its form lies over another that a wider search found at its site.", "r²SCAN": 2819.0, "LAK": 2856.0, "HSE06": 3025.0}, {"member": "cell 3, site 79, In 8 (3 O)", "r²SCAN": 1744.0, "LAK": 1885.0, "HSE06": 1974.0}, {"member": "cell 6, site 120, In 10 (2 O and 1 H)", "note": "Its form is shallow in r²SCAN, and may ionise in a larger cell.", "r²SCAN": 7193.0, "LAK": 7740.0, "HSE06": 7521.0}, {"member": "cell 7, site 100, In 14 (4 O)", "note": "Its form is shallow in r²SCAN, and may ionise in a larger cell. Its form lies over another that a wider search found at its site. Its form relaxes to another structure in HSE06.", "r²SCAN": 2827.0, "LAK": 3125.0, "HSE06": 3409.0}, {"member": "cell 7, site 101, In 27 (3 O)", "note": "Its form is shallow in r²SCAN, and may ionise in a larger cell.", "r²SCAN": 4309.0, "LAK": 4528.0, "HSE06": 4558.0}]}, {"quantity": "⁶⁹Ga's isotropic coupling at the metal with the most spin at charge 0 (with one electron trapped on metals), in MHz", "methods_and_checks": ["Plane-wave PAW DFT in VASP 6.6.1, with the potentials In_d, Ga_d_GW, Zn, O and H, at 450 eV, in a periodic amorphous cell of about 72 metal atoms, made self-consistent at the one k-point (¼, ¼, ¼). Each run begins with a rough one in PBEsol, which in a charged cell gives a BRMIX warning, as it starts from neutral atoms. Every run is a single point at a structure that r²SCAN relaxed in our DFT code, in a cell that a learned potential had quenched. A defect's structure is a minimum from a search about one site. It needn't be the lowest there, nor its charge the stable one. The cell has one defect for about 100 O, and a uniform background cancels any charge. Its O are matched to the perfect film's by the least movement, which also names any vacant site, and a distance from the defect is from the nearest of that site and its H. r²SCAN and LAK are meta-GGAs, and HSE06 is a screened hybrid. A hyperfine coupling, as ESR or ENDOR sees it, is between the cell's one unpaired electron and a nucleus, with the atoms at rest, scalar relativity and no spin–orbit coupling. It has an isotropic (Fermi contact) part and a dipolar one, and its principal values include both. The core's polarisation is included for O, and left out for the metals. The nuclear g-factors are 5.586 for ¹H, −0.758 for ¹⁷O, 1.231 for ¹¹⁵In, 1.344 for ⁶⁹Ga and 0.350 for ⁶⁷Zn, from PySCF's table. An atom's spin is that within its own sphere, so the atoms' spins add up to less than one, and H's small sphere holds only about 37% of a neutral H atom's. The spread is the share of the atoms over which the spin lies, by the participation ratio of their spins' sizes. The pattern's standard deviation is that in field of all the ESR lines together, resolved splittings included, from the couplings of all the cell's In, Ga and H, taken as those isotopes, over all directions, at a g of 2 and in a much greater field. It isn't one line's width, and where one nucleus gives most of it, ESR may see separate lines. In, Ga and Zn count as bonded to O within 2.65, 2.35 and 2.5 Å, and to H within 2.45, 2.2 and 2.25, and H to O within 1.3. Such a form is almost never the stable one, and many sites have none. Of about 2,100, 99% lay over the mean of the two neighbouring charges in HSE06, and a neutral H atom by 1.7 to 3.2 eV. In eight small radicals in r²SCAN, each element's largest principal values were on average within 3% of those of PySCF with all electrons. In another, whose spin lies in a p orbital of O, r²SCAN's isotropic part there was 50% too large, and HSE06's 4%. At a Zn with spin in its d shell, the core's term that is left out can exceed the isotropic coupling. In six defects' cells in r²SCAN, four k-points moved the largest isotropic coupling by at most 3%, though in three the gap closed, so a larger cell, which wasn't tried, might not hold the electron so. LAK's and HSE06's values are at r²SCAN's structure, and would differ at their own. No second code has repeated a film. Against the largest principal values at ten nuclei, of interstitial Zn in ZnSe, H in CaF₂, muonium in MgO and the radicals ZnH, GaO and InO, HSE06's median miss was 5%, with eight within 30%, which passes our bars of 15% and three quarters. r²SCAN's was 5%, and LAK's 6%. But the only Ga and In among them, in GaO and InO, were 46 and 68% too small in HSE06, 30 and 44% in r²SCAN, and 10 and 12% in LAK. We found no measured coupling of a vacancy, or in a film."], "members": [{"member": "cell 2, site 109, Ga 31 (3 O)", "note": "Its form is shallow in r²SCAN, and may ionise in a larger cell. Its form lies over another that a wider search found at its site.", "r²SCAN": 1131.0, "LAK": 1221.0, "HSE06": 1186.0}, {"member": "cell 3, site 73, Ga 33 (3 O)", "note": "Its form is shallow in r²SCAN, and may ionise in a larger cell.", "r²SCAN": 1730.0, "LAK": 1820.0, "HSE06": 1828.0}, {"member": "cell 5, site 123, Ga 32 (3 O)", "note": "Its form is shallow in r²SCAN, and may ionise in a larger cell. Its form lies over another that a wider search found at its site.", "r²SCAN": 1196.0, "LAK": 1268.0, "HSE06": 1306.0}], "agreement": {"margin": 10.0, "all methods": {"on_each_member's_sign": {"agree": 3, "disagree": 0}, "on_each_pair's_order": {"agree": 3, "disagree": 0}}, "LAK against r²SCAN": {"on_each_member's_sign": {"agree": 3, "disagree": 0}, "on_each_pair's_order": {"agree": 3, "disagree": 0}, "mean_difference": 84.0, "mean_absolute_difference_as_percent_of_the_mean_size": 6.2, "mean_absolute_difference_in_changes_between_members_as_percent_of_their_mean_size": 3.0}, "HSE06 against r²SCAN": {"on_each_member's_sign": {"agree": 3, "disagree": 0}, "on_each_pair's_order": {"agree": 3, "disagree": 0}, "mean_difference": 87.7, "mean_absolute_difference_as_percent_of_the_mean_size": 6.5, "mean_absolute_difference_in_changes_between_members_as_percent_of_their_mean_size": 9.2}}}]}